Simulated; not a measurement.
{"film": "Rh", "face": "Rh(111)", "precursor": "Rh(EtCp)(chd)", "co_reactants": ["H2O"], "abbreviations": {"EtCpH": "1-ethylcyclopentadiene, C7H10", "EtCp": "ethylcyclopentadienyl, C7H9", "chd": "1,3-cyclohexadiene, C6H8", "C6H6": "benzene, C6H6"}, "about": "A calculated cycle of thermal atomic layer deposition (ALD), in growth on one face of the film itself, so it says nothing of nucleation on another material. Its values are calculated, and use a measurement only where they say so. The precursor and the process may never have been tried, and volatility wasn't calculated. * marks an adsorbed species, (g) a gas and (s) a solid. Formulas show which atoms are joined, and no multiple bonds.", "caveat": "In rev-vdW-DF2's tests of this slab with Cl, CO and an adatom, a finer k-mesh than the energies' moved an energy of adsorption by up to 0.01 eV (0.6%), a wider cell (where the site was the same) by 0.04 eV (2.1%), and more held layers by 0.06 eV (3.0%), where the percentages are of those energies' mean size. The clean slab has no moment in rev-vdW-DF2, but r²SCAN+rVV10 has a magnetic state that is 3 meV an atom lower, which isn't used.", "series": ["Thermal ALD on Rh(111) with H2O, in which the metal's precursor changes", "Thermal ALD on Rh(111) from Rh(EtCp)(chd), in which the co-reactant changes", "Thermal ALD from Rh(EtCp)(chd) and H2O, in which the film or its face changes"], "conditions": "Rh(EtCp)(chd) at 10 Pa for 2 s, then H2O at 100 Pa for 10 s, each followed by 5 s in vacuum.", "method": {"slab": "The slab was cut from the crystal at rev-vdW-DF2's lattice (a = 3.811 Å), and is 6.6 Å thick, with its lowest 50% of atoms held.", "dft": "Plane-wave PAW DFT in our DFT code. Each adsorbed fragment and each step was calculated alone on a slab about 11 to 14 Å wide. Learned potentials proposed poses and paths, and rev-vdW-DF2 gave the structures and the adsorbates' harmonic vibrations. r²SCAN+rVV10, optB88-vdW and RPBE are single points on those. optB88-vdW is close kin to rev-vdW-DF2, so their agreement shows little. RPBE has no dispersion, and can leave a molecule unbound on those structures, which acts as a false barrier to its landing, so its kinetics means little for bulky precursors.", "network": "The steps were listed by rule: the loss of each ligand, the scissions of small fragments, chosen transfers of H and of ligands, and the ways to volatile products. A step outside that list may be faster. A metal complex or silane that any of our cycles doses is taken only in the pose in which it lands, even where a step makes it on the face. Some have a form that is lower by 0.2 to about 2 eV, so such a step can be far too slow. A larger ligand breaks down only by the one or two routes that a rough search with the learned potential PET-MAD found easiest, and takes H in one order. That choice matters: for one Ru precursor, adding other cycles' carbon fragments cut the growth 7 to 600 times, and the precursor's own deposition thousands of times.", "rates": "Harmonic transition-state theory, on the adsorbates' own modes less a saddle's lowest, with those under 50 cm⁻¹ raised to that, and ideal gases with their full entropy. There's no tunnelling, and equivalent paths count once. Diffusion and a molecule's landing in its adsorbed state are assumed to have no barrier. An atom joins or leaves a solid, with no barrier, as a bare adatom. On a flat face a lone one usually lies well above the solid, so the last ligand may leave more easily at a real step or island. A metal atom can also do so with one of the face's O, as at a kink, and in a further run with one halogen. Either can give etching, which may or may not be real. Where DFT's layers of a compound film's own elements, or of Al or Zn, gather into islands, atoms also pass straight between those and the solids, which can speed etching as well as growth, though a step's values are a lone adatom's. Other atoms first have to leave theirs.", "simulation": "Our own mean-field rate equations, with 15 sites a nm² and nothing fitted to measurements, ran from the clean face for up to 100 cycles. Residues can go on building up for thousands, so even a growth that isn't marked as still changing may later fall, or stop. By-products never return, one with a metal, Si or B but no C or H leaves no faster than its vapour pressure in that functional allows (where it isn't also a reactant, and the calculated solids and 100 Pa of O2 can make it up; RPBE's is often many powers of ten above the others', and can give false etching), and the face keeps its structure. In a cycle, residues stay on top and block the face, and a solid that their chemical potentials favour is only noted. The precursor was also run by itself, on the steps that all its cycles on this face share, and once more with its metal's carbides, nitrides, oxides and phosphides free to grow and one atomic layer of the film within reach. Any carbon of its own can also become graphite, with no barrier, in a third such run, and in no other. In those three its own O, and its N except on a nitride, are crowded as its other fragments are. No other solid has a surface of its own, so the model can miss the growth of an oxide that ends a real window. The cycles ended sooner only where they repeated exactly, or were very slow to integrate. Any others are marked as still changing if their deposit varied by over 5% plus 0.005 atoms a nm² in the last 30, unless they swing. A swing's mean can depend on the time steps. Bare foreign adatoms that are under 1e-20 a site name no solid, unless the face also holds islands of them, or bare carbon chains.", "crowding": "A fragment's binding weakens as in DFT's layers of it, or of one with the same two or more atoms other than H, and steeply beyond the densest, which a small cell can make too sharp for a large ligand. Any other, and NH3, is raised by the layer's spreading pressure times its van der Waals footprint, and if it's volatile by at most its binding. Any attraction in DFT's layers is left out, unless single atoms gather into islands. A gas with a calculated vapour pressure counts as volatile above 1e-4 Pa, a sharp switch that can itself start or stop the growth. Only this cycle's own layers lend their curves, so another cycle on this face may crowd the same fragment differently. A molecule that may lie on top of the layer takes almost no room, so one that evaporates slowly can pile up past a layer. A metal complex's saddle is raised as its reactants are, and any other by the mean of its two sides. There are no hydrogen bonds between unlike species, so NH3 and H2O are hindered too much. In 5678 of our rev-vdW-DF2 calculations of a fragment or a saddle in a layer of another, made after this rule was chosen, the mean rise was 0.52 eV, and 0.80 eV by this rule, whose mean error was 0.50 eV (77% of the rises' mean size). 40% of those layers were of O, CO, Cl or F, and 75% on pure metals. A full layer can jam, since a step's products need their whole size in it, which can give a false lack of growth. Growth can be very sensitive to those sizes: making one residue 7% smaller cut one cycle's a hundredfold, and giving fragments that differ only in H their own sizes, in place of one, moved some onsets by over 200 K, in several functionals alike. The model also assumes that H crowds only H, that bare metal atoms crowd only each other, that a co-reactant's own O, N, halogen, Si, B, Al or Zn species crowd only each other (but for O beside a halide or oxide precursor), and that all the rest crowd each other. In DFT's layers those groups do crowd each other. The assumption stands in for a real layer's defects and for reactions on top of it, so the groups' amounts can add up to more than a real face holds. One further run has a single group. Where a layer was calculated in two cells, and its lone fragment binds more strongly in the wider one than in the narrower, that gain is left out, as is any smaller repulsion."}, "checks_against_measurements": ["This model missed our pass mark against published processes (70% of each outcome right, and temperatures within 50 K, better than guessing their median and 75% in order). So did an earlier version, whose cases guided its changes. It ran at its own doses, on flat faces, and is fitted to no case, but wasn't built blind to any. Growth counted, self-limited or not, at any temperature that the paper tried, unless one foreign solid stayed favoured. The figures are rev-vdW-DF2's. Its new cases are too few for a pass. Of 6 processes that grew the metal, it grew it in 3, but all of those are just old cases with one more dose. In 6 that grew an oxide or a nitride, it grew no metal, but nothing else either. For 7 precursors, its temperatures of decomposition were a mean 219 K from the published ones (42% of the absolute temperature; +162 K with its sign), or 120 K (23%; +40 K) if their carbon can become graphite, against 85 K for guessing their median. Many of the published ones are only upper bounds, and one is disputed. On the old cases, which are no test of the changes, it grew the metal in 19 of the 24 that did (RPBE in 4, and rev-vdW-DF2 in 2 if every adsorbate crowds every other), and wrongly in 3 of the 11 that didn't. It was off by 78 K (16%; +58 K) in 18 lowest reported temperatures of growth, against 47 K for guessing, and by 267 K (50%; +255 K) in 8 of decomposition, or 126 K (24%; +37 K) with graphite, against 86 K. Temperatures outside 50 to 650 °C count as those ends, and without graphite 9 of the 15 precursors didn't decompose below 650 °C. Most of the processes that grew the metal burn the ligands of Ru, Rh or Ir, and none confirms the model's growth from a chloride, or of a silicide or an aluminide.", "Against the tabulated enthalpies of 26 whole reactions of 12 precursors (halides, carbonyls and RuO₄), for each molecule of precursor, the mean absolute error was 1.57 eV (47% of the mean size) in rev-vdW-DF2, 1.59 (47%) in r²SCAN+rVV10, 1.94 (57%) in optB88-vdW and 1.76 (52%) in RPBE. Every one was too far uphill in every method, so the methods' spread doesn't show this error. VASP repeated three of them in all but RPBE, and was a further 0.05 to 0.36 eV uphill (2% to 13% of the error). In rev-vdW-DF2, 93 differences between them of over 0.3 eV (5.1 on average) were 15% off, and 95% had the right sign. So rev-vdW-DF2 missed our pass mark (0.5 eV and 15%). For 3 that burn two precursors' ligands, the mean absolute error was 5.53 eV (8.9% of the mean size) in rev-vdW-DF2, 4.46 (7.1%) in r²SCAN+rVV10, 5.67 (9.1%) in optB88-vdW and 4.88 (7.8%) in RPBE. So rev-vdW-DF2 missed our pass mark (the same).", "Against 15 barriers of small molecules on Ru, Rh, Ir and NiAl, derived from measurements (three are those of functionals that match molecular beams, one of them RPBE), the mean absolute error was 0.41 eV (46% of the mean size) in rev-vdW-DF2, 0.50 (55%) in r²SCAN+rVV10, 0.35 (39%) in optB88-vdW and 0.16 (18%) in RPBE. On average rev-vdW-DF2 put the 7 from the gas 0.56 eV (77%) too low, the 5 splittings on the surface 0.29 eV (31%) too low and the 3 recombinations 0.28 eV (22%) too high. In rev-vdW-DF2, 29 differences between them of over 0.2 eV (0.87 on average) were 58% off, and 86% had the right sign. So rev-vdW-DF2 missed our pass mark (0.2 eV and 25%, with differences under 50% off and 85% right in sign). RPBE met it. Trends between faces are barely tested. No measured case had a halogen, a precursor or a large ligand, or was on Mo or a silicide.", "Against 9 binding energies of H, O and small molecules on Ru, Rh and Ir, derived from measurements, the mean absolute error was 0.33 eV (29% of the mean size) in rev-vdW-DF2, 0.49 (43%) in r²SCAN+rVV10, 0.33 (29%) in optB88-vdW and 0.29 (25%) in RPBE. In rev-vdW-DF2, all of them were too strong. RPBE's error is mostly that of NH₃ and two alkanes, which it binds too weakly or not at all. In rev-vdW-DF2, 7 differences between them of over 0.2 eV (0.61 on average) were 25% off, and 100% had the right sign. So rev-vdW-DF2 missed our pass mark (0.2 eV and 25%, with differences under 50% off and 85% right in sign). Trends between faces are barely tested. No measured case had a halogen, a precursor or a large ligand, or was on Mo or a compound."], "this_network": {"fragments": 90, "steps": {"with a saddle": 121, "with an estimated top": 2}, "layers": 12}, "how_steps_are_given": "All are for the bare face, and count from reactants that lie apart, so crowding changes them. A rate is the constant times each reactant's coverage, and a landing's is for one site at its dose's pressure. The bonds and the prefactor are rev-vdW-DF2's, and the prefactor goes with the electronic barrier at 300 °C. The lists of fastest steps rank only scissions, chosen transfers and desorption, and not additions or most other reverse steps, which may be faster.", "cycle": {"simulation": "rev-vdW-DF2's at 400 °C", "outcome": "self-limited growth", "its last cycle's balance for each Rh atom, to two figures, without traces but with side reactions, which an endless supply of gas can make huge": "Rh(EtCp)(chd)(g) + 23 H2O(g) → Rh(s) + 0.19 C6H6(g) + 11 CO2(g) + 0.65 CO(g) + 31 H2(g)", "route": "One closed route along that cycle's net flows, for one unit of Rh. Others run beside it, so its net reaction needn't be the balance.", "net": {"reaction": "Rh(EtCp)(chd)(g) + 26 H2O(g) → Rh(s) + 13 CO2(g) + 69/2 H2(g)", "electronic energy, and free energy at 200, 300 and 400 °C with each gas at 1 bar, in eV": {"rev-vdW-DF2": [12.07, -4.52, -6.7, -8.98], "r²SCAN+rVV10": [14.82, -1.76, -3.95, -6.23], "optB88-vdW": [10.61, -5.97, -8.16, -10.44], "RPBE": [10.79, -5.79, -7.98, -10.26]}, "agreement": "The functionals agree on the sign at 300 °C, where they differ by up to 4.21 eV, or 63% of its mean size.", "by_other_methods": {"about": "Enthalpy at 298 K, partly from measurement. The gases and the solid's free atoms are in each method, in Gaussians, with rev-vdW-DF2's vibrations. The atoms condense by their elements' measured enthalpies of sublimation (CRC Handbook, 2000), and a compound forms from its elements in rev-vdW-DF2. It has no spin–orbit coupling, whose lowering of a heavy atom would put deposition further downhill. No rate or simulation uses it. Against the tabulated enthalpies of 12 reductions of gaseous halides and oxides by H₂, the mean absolute error was 0.46 eV (20% of the mean size) in ωB97M-V, 0.55 (23%) in ωB97M(2) and 0.35 (15%) in CCSD(T). So ωB97M-V missed our pass mark (0.5 eV and 15%). On the 26 reactions by which the slabs' methods were checked, the mean absolute error was 0.72 eV (21% of the mean size) in ωB97M-V, 0.85 (25%) in ωB97M(2) and 0.32 (9.4%) in CCSD(T). On the 3 that burn ligands, the mean absolute error was 1.68 eV (2.7% of the mean size) in ωB97M-V, 1.68 (2.7%) in ωB97M(2) and 0.32 (2.1%) in CCSD(T) (on the 1 that gave a value). No scored case had Rh or Ir.", "enthalpy_at_25_°C_eV": {"CCSD(T)": 11.09, "ωB97M-V": 10.65, "ωB97M(2)": 10.37}}}, "doses": [{"dose": "Rh(EtCp)(chd)", "sum": "Rh(EtCp)(chd)(g) → Rh(s) + 5/3 CCHCHC(C)CHC* + 1/3 CCHCHC* + 17/3 H2(g)", "steps": [{"step": "Rh(EtCp)(chd)(g) → Rh(EtCp)(chd)*", "rev-vdW-DF2": [-1.5, 0.0, 3.7, 3.6, 3.6], "r²SCAN+rVV10": [-1.91, 0.0, 3.7, 3.6, 3.6], "optB88-vdW": [-1.52, 0.0, 3.7, 3.6, 3.6], "RPBE": [0.54, 0.54, -6.9, -5.8, -5.0]}, {"step": "Rh(EtCp)(chd)* → Rh(cyclo[C(CHCH3)CHCHCHCH])(chd)* + H*", "rev-vdW-DF2": [-2.14, 0.36, 10.4, 10.8, 11.2], "r²SCAN+rVV10": [-2.43, 0.32, 10.8, 11.2, 11.5], "optB88-vdW": [-2.07, 0.45, 9.4, 10.1, 10.5], "RPBE": [-0.86, 0.55, 8.3, 9.1, 9.7], "bonds_at_the_saddle": "C–H 1.43 Å", "log10_prefactor": 14.0}, {"step": "Rh(cyclo[C(CHCH3)CHCHCHCH])(chd)* → Rh(chd)* + cyclo[C(CHCH3)CHCHCHCH]*", "rev-vdW-DF2": [-0.38, 6.9, 8.1, 8.9], "r²SCAN+rVV10": [-0.34, 0.6, 6.9, 8.1, 8.9], "optB88-vdW": [-0.37, 0.62, 6.8, 8.0, 8.8], "RPBE": [-1.04, 0.57, 7.3, 8.4, 9.1], "bonds_at_the_saddle": "Rh–C 3.06 Å", "log10_prefactor": 13.4}, {"step": "Rh(chd)* → Rh(cyclo[CH2CHCHCHCHCH])* + H*", "rev-vdW-DF2": [-0.45, 0.58, 6.8, 7.7, 8.3], "r²SCAN+rVV10": [-0.64, 0.51, 7.5, 8.3, 8.8], "optB88-vdW": [-0.33, 0.63, 6.2, 7.2, 7.9], "RPBE": [0.3, 1.04, 1.8, 3.5, 4.8], "bonds_at_the_saddle": "C–H 1.18 Å", "log10_prefactor": 12.7}, {"step": "Rh(cyclo[CH2CHCHCHCHCH])* → Rh* + cyclo[CH2CHCHCHCHCH]*", "note": "Its top is the highest of several saddles.", "rev-vdW-DF2": [-0.04, 0.8, 4.4, 5.8, 6.9], "r²SCAN+rVV10": [-0.05, 0.88, 3.5, 5.1, 6.2], "optB88-vdW": [-0.01, 0.79, 4.4, 5.9, 6.9], "RPBE": [0.1, 0.73, 5.1, 6.4, 7.3], "bonds_at_the_saddle": "Rh–C 2.10 Å", "log10_prefactor": 12.8}, {"step": "cyclo[C(CHCH3)CHCHCHCH]* → cyclo[C(CHCH2)CHCHCHCH]* + H*", "rev-vdW-DF2": [-0.15, 0.6, 7.4, 8.3, 9.0], "r²SCAN+rVV10": [-0.24, 0.57, 7.7, 8.6, 9.2], "optB88-vdW": [-0.04, 0.71, 6.2, 7.4, 8.2], "RPBE": [0.04, 0.75, 5.9, 7.1, 7.9], "bonds_at_the_saddle": "C–H 1.34 Å", "log10_prefactor": 13.6}, {"step": "cyclo[C(CHCH2)CHCHCHCH]* → cyclo[C(CHCH)CHCHCHCH]* + H*", "rev-vdW-DF2": [0.0, 0.54, 8.7, 9.5, 10.0], "r²SCAN+rVV10": [-0.07, 0.51, 9.0, 9.7, 10.2], "optB88-vdW": [0.11, 0.64, 7.6, 8.5, 9.2], "RPBE": [0.12, 0.66, 7.4, 8.4, 9.1], "bonds_at_the_saddle": "C–H 1.61 Å", "log10_prefactor": 14.2}, {"step": "cyclo[C(CHCH)CHCHCHCH]* → cyclo[C(CHC)CHCHCHCH]* + H*", "rev-vdW-DF2": [0.0, 0.55, 8.5, 9.3, 9.9], "r²SCAN+rVV10": [-0.05, 0.56, 8.4, 9.3, 9.9], "optB88-vdW": [0.05, 0.62, 7.8, 8.8, 9.4], "RPBE": [0.02, 0.59, 8.0, 9.0, 9.6], "bonds_at_the_saddle": "C–H 1.59 Å", "log10_prefactor": 14.2}, {"step": "cyclo[C(CHC)CHCHCHCH]* → CHCHCHC(CH)CHC*", "rev-vdW-DF2": [0.55, 1.17, 0.9, 3.0, 4.5], "r²SCAN+rVV10": [0.51, 1.19, 0.7, 2.8, 4.3], "optB88-vdW": [0.66, 1.26, -0.1, 2.2, 3.8], "RPBE": [0.67, 1.26, -0.1, 2.2, 3.8], "bonds_at_the_saddle": "C–C 1.99 Å", "log10_prefactor": 13.3}, {"step": "CHCHCHC(CH)CHC* → CCHCHC(CH)CHC* + H*", "rev-vdW-DF2": [-0.14, 0.44, 9.7, 10.4, 10.8], "r²SCAN+rVV10": [-0.21, 0.41, 10.0, 10.6, 11.0], "optB88-vdW": [-0.07, 0.51, 9.0, 9.8, 10.3], "RPBE": [-0.1, 0.49, 9.2, 9.9, 10.5], "bonds_at_the_saddle": "C–H 1.59 Å", "log10_prefactor": 14.2}, {"step": "cyclo[CH2CHCHCHCHCH]* → C6H6* + H*", "rev-vdW-DF2": [-0.6, 0.34, 10.4, 10.8, 11.2], "r²SCAN+rVV10": [-0.66, 0.33, 10.4, 10.9, 11.2], "optB88-vdW": [-0.53, 0.43, 9.5, 10.1, 10.5], "RPBE": [-0.47, 0.44, 9.3, 10.0, 10.4], "bonds_at_the_saddle": "C–H 1.51 Å", "log10_prefactor": 13.8}, {"step": "CCHCHC(CH)CHC* → CCHCHC(C)CHC* + H*", "rev-vdW-DF2": [-0.15, 0.42, 10.3, 10.9, 11.3], "r²SCAN+rVV10": [-0.17, 0.44, 10.0, 10.7, 11.1], "optB88-vdW": [-0.15, 0.42, 10.2, 10.8, 11.3], "RPBE": [-0.29, 0.3, 11.5, 11.9, 12.2], "bonds_at_the_saddle": "C–H 1.59 Å", "log10_prefactor": 14.6}, {"step": "C6H6* → cyclo[CCHCHCHCHCH]* + H*", "rev-vdW-DF2": [0.63, 1.13, 3.0, 4.9, 6.2], "r²SCAN+rVV10": [0.56, 1.11, 3.2, 5.1, 6.4], "optB88-vdW": [0.72, 1.22, 2.1, 4.1, 5.5], "RPBE": [0.7, 1.21, 2.2, 4.2, 5.6], "bonds_at_the_saddle": "C–H 1.72 Å", "log10_prefactor": 14.8}, {"step": "cyclo[CCHCHCHCHCH]* → cyclo[CCCHCHCHCH]* + H*", "rev-vdW-DF2": [0.38, 1.03, 4.0, 5.8, 7.1], "r²SCAN+rVV10": [0.47, 1.14, 2.8, 4.8, 6.2], "optB88-vdW": [0.28, 0.94, 5.0, 6.6, 7.8], "RPBE": [-0.12, 0.56, 9.0, 9.9, 10.6], "bonds_at_the_saddle": "C–H 1.47 Å", "log10_prefactor": 14.8}, {"step": "cyclo[CCCHCHCHCH]* → CCHCHCHCHC*", "rev-vdW-DF2": [-0.56, 0.77, 5.6, 6.9, 7.9], "r²SCAN+rVV10": [-0.77, 0.78, 5.4, 6.8, 7.8], "optB88-vdW": [-0.36, 0.84, 4.8, 6.3, 7.3], "RPBE": [-0.05, 0.8, 5.2, 6.6, 7.6], "bonds_at_the_saddle": "C–C 1.95 Å", "log10_prefactor": 13.7}, {"step": "CCHCHCHCHC* → CCHCHCCHC* + H*", "rev-vdW-DF2": [0.15, 0.88, 6.1, 7.5, 8.4], "r²SCAN+rVV10": [0.08, 0.96, 5.3, 6.8, 7.8], "optB88-vdW": [0.28, 0.93, 5.6, 7.1, 8.1], "RPBE": [0.29, 0.82, 6.7, 8.0, 8.9], "bonds_at_the_saddle": "C–H 1.54 Å", "log10_prefactor": 15.2}, {"step": "CCHCHCCHC* → CHCCHCHC* + C*", "times": "1/3", "rev-vdW-DF2": [0.24, 1.34, -0.4, 2.0, 3.8], "r²SCAN+rVV10": [0.23, 1.43, -1.3, 1.3, 3.1], "optB88-vdW": [0.16, 1.23, 0.8, 3.0, 4.6], "RPBE": [0.08, 1.16, 1.5, 3.6, 5.1], "bonds_at_the_saddle": "C–C 2.15 Å", "log10_prefactor": 13.8}, {"step": "CHCCHCHC* → CCHCHC* + CH*", "times": "1/3", "rev-vdW-DF2": [-0.42, 0.83, 4.2, 5.6, 6.7], "r²SCAN+rVV10": [0.8, 4.5, 5.9, 6.9], "optB88-vdW": [-0.27, 0.89, 3.6, 5.1, 6.3], "RPBE": [-0.22, 0.88, 3.6, 5.2, 6.3], "bonds_at_the_saddle": "C–C 2.35 Å", "log10_prefactor": 13.0}, {"step": "CH* → C* + H*", "times": "1/3", "rev-vdW-DF2": [0.28, 1.03, 3.5, 5.2, 6.4], "r²SCAN+rVV10": [0.17, 0.98, 3.9, 5.6, 6.8], "optB88-vdW": [0.35, 1.09, 2.8, 4.6, 5.9], "RPBE": [0.37, 1.1, 2.7, 4.5, 5.9], "bonds_at_the_saddle": "C–H 1.61 Å", "log10_prefactor": 14.2}, {"step": "CCHCHCCHC* + C* → CCHCHC(C)CHC*", "times": "2/3", "rev-vdW-DF2": [-0.17, 1.01, 2.2, 4.1, 5.4], "r²SCAN+rVV10": [0.02, 1.21, 0.1, 2.4, 4.0], "optB88-vdW": [-0.27, 0.92, 3.2, 4.9, 6.2], "RPBE": [-0.36, 0.86, 3.8, 5.4, 6.6], "bonds_at_the_saddle": "C–C 2.33 Å", "log10_prefactor": 13.0}, {"step": "2 H* → H2*, with no saddle by assumption", "times": "17/3", "note": "Many starts of H2* fell apart as they relaxed on the learned potential PET-MAD, so the simulation lets it split and rejoin with no saddle, beside any path that has one. DFT didn't test that.", "reaction_energy_eV": {"rev-vdW-DF2": 0.57, "r²SCAN+rVV10": 0.62, "optB88-vdW": 0.53, "RPBE": 0.53}}, {"step": "H2* → H2(g)", "times": "17/3", "rev-vdW-DF2": [0.47, 0.47, 9.4, 10.2, 10.7], "r²SCAN+rVV10": [0.65, 0.65, 7.4, 8.6, 9.3], "optB88-vdW": [0.39, 0.39, 10.3, 10.9, 11.3], "RPBE": [0.22, 0.22, 12.0, 12.3, 12.6], "log10_prefactor": 14.3}, {"step": "Rh* → Rh(s)", "reaction_energy_eV": {"rev-vdW-DF2": -1.55, "r²SCAN+rVV10": -1.62, "optB88-vdW": -1.47, "RPBE": -1.36}}]}, {"dose": "H2O", "sum": "5/3 CCHCHC(C)CHC* + 1/3 CCHCHC* + 26 H2O(g) → 13 CO2(g) + 173/6 H2(g)", "steps": [{"step": "CCHCHC(C)CHC* → CCHCHCCHC* + C*", "times": "5/3", "rev-vdW-DF2": [0.17, 1.19, 0.7, 2.9, 4.4], "r²SCAN+rVV10": [-0.02, 1.19, 0.7, 2.8, 4.4], "optB88-vdW": [0.27, 1.19, 0.7, 2.9, 4.4], "RPBE": [0.36, 1.22, 0.4, 2.6, 4.1], "bonds_at_the_saddle": "C–C 2.33 Å", "log10_prefactor": 13.3}, {"step": "CCHCHCCHC* → CHCCHCHC* + C*", "times": "5/3", "values": "as above"}, {"step": "CHCCHCHC* → CCHCHC* + CH*", "times": "5/3", "values": "as above"}, {"step": "CCHCHC* → CHCHC* + C*", "times": "2", "rev-vdW-DF2": [0.54, 1.53, -2.7, 0.0, 2.0], "r²SCAN+rVV10": [0.39, 1.54, -2.8, 0.0, 1.9], "optB88-vdW": [0.56, 1.56, -3.1, -0.3, 1.7], "RPBE": [0.59, 1.58, -3.3, -0.4, 1.6], "bonds_at_the_saddle": "C–C 2.08 Å", "log10_prefactor": 13.5}, {"step": "CHCHC* → CCHC* + H*", "times": "2", "rev-vdW-DF2": [0.23, 0.75, 6.4, 7.6, 8.4], "r²SCAN+rVV10": [0.19, 0.75, 6.4, 7.6, 8.4], "optB88-vdW": [0.32, 0.84, 5.5, 6.8, 7.8], "RPBE": [0.29, 0.81, 5.8, 7.1, 8.0], "bonds_at_the_saddle": "C–H 1.63 Å", "log10_prefactor": 14.2}, {"step": "CCHC* → CHC* + C*", "times": "2", "rev-vdW-DF2": [-0.02, 1.13, 2.1, 4.2, 5.6], "r²SCAN+rVV10": [-0.18, 1.13, 2.2, 4.2, 5.6], "optB88-vdW": [0.04, 1.13, 2.2, 4.2, 5.6], "RPBE": [0.07, 1.18, 1.6, 3.7, 5.2], "bonds_at_the_saddle": "C–C 2.15 Å", "log10_prefactor": 14.1}, {"step": "H2O(g) → H2O*", "times": "26", "rev-vdW-DF2": [-0.5, 0.0, 5.3, 5.2, 5.2], "r²SCAN+rVV10": [-0.64, 0.0, 5.3, 5.2, 5.2], "optB88-vdW": [-0.51, 0.0, 5.3, 5.2, 5.2], "RPBE": [-0.08, 0.0, 3.7, 3.8, 3.9]}, {"step": "CHC* → CH* + C*", "times": "2", "rev-vdW-DF2": [-0.45, 0.87, 3.6, 5.2, 6.3], "r²SCAN+rVV10": [-0.57, 0.85, 3.9, 5.4, 6.5], "optB88-vdW": [-0.45, 0.86, 3.7, 5.2, 6.3], "RPBE": [-0.42, 0.87, 3.6, 5.1, 6.3], "bonds_at_the_saddle": "C–C 2.29 Å", "log10_prefactor": 12.8}, {"step": "CH* → C* + H*", "times": "11/3", "values": "as above"}, {"step": "2 H* → H2*, with no saddle by assumption", "times": "173/6", "values": "as above"}, {"step": "H2* → H2(g)", "times": "173/6", "values": "as above"}, {"step": "CO2* → CO2(g)", "times": "13", "rev-vdW-DF2": [0.17, 0.17, 12.3, 12.4, 12.5], "r²SCAN+rVV10": [0.27, 0.27, 11.3, 11.6, 11.8], "optB88-vdW": [0.23, 0.23, 11.7, 11.9, 12.1], "RPBE": [-0.11, 0.0, 13.0, 13.1, 13.1], "log10_prefactor": 14.0}, {"step": "H2O* + O* → 2 OH*", "times": "26", "rev-vdW-DF2": [0.26, 0.37, 8.8, 9.2, 9.6], "r²SCAN+rVV10": [0.11, 0.37, 8.7, 9.2, 9.5], "optB88-vdW": [0.26, 0.38, 8.7, 9.2, 9.5], "RPBE": [0.53, 0.53, 6.8, 7.7, 8.5], "bonds_at_the_saddle": "O–H 1.32 Å, H–O 1.14 Å", "log10_prefactor": 12.5}, {"step": "OH* → H* + O*", "times": "52", "rev-vdW-DF2": [-0.29, 1.0, 4.3, 5.8, 6.9], "r²SCAN+rVV10": [-0.29, 1.11, 3.1, 4.8, 6.1], "optB88-vdW": [-0.25, 1.05, 3.8, 5.4, 6.6], "RPBE": [-0.3, 0.97, 4.6, 6.1, 7.1], "bonds_at_the_saddle": "O–H 1.36 Å", "log10_prefactor": 14.6}, {"step": "C* + O* → CO*", "times": "13", "rev-vdW-DF2": [-0.96, 1.84, -6.1, -2.7, -0.3], "r²SCAN+rVV10": [-0.79, 2.03, -8.2, -4.4, -1.8], "optB88-vdW": [-1.0, 1.84, -6.1, -2.7, -0.3], "RPBE": [-1.24, 1.8, -5.7, -2.4, 0.0], "bonds_at_the_saddle": "C–O 1.86 Å", "log10_prefactor": 13.5}, {"step": "CO* + O* → CO2*", "times": "13", "rev-vdW-DF2": [0.95, 1.43, -2.1, 0.6, 2.5], "r²SCAN+rVV10": [1.12, 1.54, -3.2, -0.3, 1.7], "optB88-vdW": [0.86, 1.39, -1.6, 1.0, 2.9], "RPBE": [0.38, 1.36, -1.2, 1.3, 3.1], "bonds_at_the_saddle": "O–C 1.78 Å", "log10_prefactor": 13.2}]}]}, "competing_reactions": {"fastest_steps_of_each_reactant_and_ligand": {"Rh(EtCp)(chd)*": [{"step": "Rh(EtCp)(chd)* → Rh(cyclo[C(CHCH3)CHCHCHCH])(chd)* + H*", "values": "as above"}, {"step": "Rh(EtCp)(chd)* → Rh(chd)* + (EtCp)*", "note": "Its top isn't a converged saddle, but is held where a learned potential's was.", "rev-vdW-DF2": [-2.06, 0.37, 9.2, 9.7, 10.2], "r²SCAN+rVV10": [-2.21, 0.36, 9.2, 9.8, 10.2], "optB88-vdW": [-2.06, 0.36, 9.2, 9.8, 10.2], "RPBE": [-1.63, 0.64, 6.2, 7.3, 8.1], "log10_prefactor": 13.0}, {"step": "Rh(EtCp)(chd)* → Rh(cyclo[CH2CHCHCHCHCH])(EtCp)* + H*", "rev-vdW-DF2": [-2.26, 0.77, 6.1, 7.3, 8.2], "r²SCAN+rVV10": [-2.59, 0.81, 5.6, 6.9, 7.8], "optB88-vdW": [-2.11, 0.76, 6.1, 7.3, 8.2], "RPBE": [-0.92, 7.7, 8.7, 9.3], "bonds_at_the_saddle": "C–H 1.48 Å", "log10_prefactor": 14.0}, {"step": "Rh(EtCp)(chd)* → Rh(EtCp)(chd)(g)", "rev-vdW-DF2": [1.5, 1.5, 1.8, 4.5, 6.4], "r²SCAN+rVV10": [1.91, 1.91, -2.6, 0.9, 3.3], "optB88-vdW": [1.52, 1.52, 1.6, 4.4, 6.3], "RPBE": [-0.54, 0.0, 13.0, 13.1, 13.1], "log10_prefactor": 17.7}], "H2O*": [{"step": "H2O* → H2O(g)", "rev-vdW-DF2": [0.5, 0.5, 10.1, 10.8, 11.3], "r²SCAN+rVV10": [0.64, 0.64, 8.6, 9.6, 10.2], "optB88-vdW": [0.51, 0.51, 10.0, 10.7, 11.2], "RPBE": [0.08, 0.08, 13.0, 13.1, 13.1], "log10_prefactor": 15.2}, {"step": "H2O* + O* → 2 OH*", "values": "as above"}, {"step": "H2O* → OH* + H*", "rev-vdW-DF2": [-0.03, 0.92, 4.4, 5.8, 6.7], "r²SCAN+rVV10": [-0.17, 0.97, 3.9, 5.4, 6.4], "optB88-vdW": [0.01, 0.95, 4.1, 5.5, 6.5], "RPBE": [0.24, 1.01, 3.5, 5.0, 6.1], "bonds_at_the_saddle": "O–H 1.53 Å", "log10_prefactor": 13.9}], "(EtCp)*": [{"step": "(EtCp)* → cyclo[C(CHCH3)CHCHCHCH]* + H*", "rev-vdW-DF2": [-0.46, 0.34, 10.3, 10.8, 11.2], "r²SCAN+rVV10": [-0.56, 0.31, 10.7, 11.1, 11.4], "optB88-vdW": [-0.39, 0.43, 9.4, 10.1, 10.5], "RPBE": [-0.27, 0.48, 8.9, 9.7, 10.2], "bonds_at_the_saddle": "C–H 1.42 Å", "log10_prefactor": 13.8}], "chd*": [{"step": "chd* → cyclo[CH2CHCHCHCHCH]* + H*", "rev-vdW-DF2": [-0.62, 0.29, 10.2, 10.7, 11.1], "r²SCAN+rVV10": [-0.73, 0.28, 10.3, 10.8, 11.1], "optB88-vdW": [-0.52, 0.32, 9.9, 10.4, 10.8], "RPBE": [-0.45, 0.31, 10.0, 10.5, 10.9], "bonds_at_the_saddle": "C–H 1.14 Å", "log10_prefactor": 13.3}, {"step": "chd* → chd(g)", "rev-vdW-DF2": [2.4, 2.4, -7.2, -2.7, 0.4], "r²SCAN+rVV10": [2.81, 2.81, -11.5, -6.3, -2.7], "optB88-vdW": [2.3, 2.3, -6.1, -1.9, 1.1], "RPBE": [0.7, 0.7, 11.0, 12.2, 13.1], "log10_prefactor": 18.4}]}, "the_precursor_alone": {"gases_given_off_less_taken_up_per_nm2": {"H2(g)": 8.4, "Rh(EtCp)(chd)(g)": -1.6, "C6H6(g)": 0.23, "chd(g)": 0.022}, "left_on_each_nm2": {"CCHCHC(C)CHC*": 2.4, "CCHCHC*": 0.47}, "one_of_its_routes": "Rh(EtCp)(chd)(g) → Rh(s) + C6H6(g) + CCHCHC(C)CHC* + 4 H2(g)", "steps": [{"step": "Rh(EtCp)(chd)(g) → Rh(EtCp)(chd)*", "values": "as above"}, {"step": "Rh(EtCp)(chd)* → Rh(cyclo[C(CHCH3)CHCHCHCH])(chd)* + H*", "values": "as above"}, {"step": "Rh(cyclo[C(CHCH3)CHCHCHCH])(chd)* → Rh(chd)* + cyclo[C(CHCH3)CHCHCHCH]*", "values": "as above"}, {"step": "Rh(chd)* → Rh(cyclo[CH2CHCHCHCHCH])* + H*", "values": "as above"}, {"step": "Rh(cyclo[CH2CHCHCHCHCH])* → Rh* + cyclo[CH2CHCHCHCHCH]*", "values": "as above"}, {"step": "cyclo[C(CHCH3)CHCHCHCH]* → cyclo[C(CHCH2)CHCHCHCH]* + H*", "values": "as above"}, {"step": "cyclo[C(CHCH2)CHCHCHCH]* → cyclo[C(CHCH)CHCHCHCH]* + H*", "values": "as above"}, {"step": "cyclo[C(CHCH)CHCHCHCH]* → cyclo[C(CHC)CHCHCHCH]* + H*", "values": "as above"}, {"step": "cyclo[C(CHC)CHCHCHCH]* → CHCHCHC(CH)CHC*", "values": "as above"}, {"step": "CHCHCHC(CH)CHC* → CCHCHC(CH)CHC* + H*", "values": "as above"}, {"step": "cyclo[CH2CHCHCHCHCH]* → C6H6* + H*", "values": "as above"}, {"step": "CCHCHC(CH)CHC* → CCHCHC(C)CHC* + H*", "values": "as above"}, {"step": "C6H6* → C6H6(g)", "rev-vdW-DF2": [2.39, 2.39, -7.8, -3.4, -0.4], "r²SCAN+rVV10": [2.81, 2.81, -12.3, -7.1, -3.5], "optB88-vdW": [2.21, 2.21, -5.9, -1.8, 1.0], "RPBE": [11.1, 12.2, 13.0], "log10_prefactor": 17.6}, {"step": "2 H* → H2*, with no saddle by assumption", "times": "4", "values": "as above"}, {"step": "H2* → H2(g)", "times": "4", "values": "as above"}, {"step": "Rh* → Rh(s)", "values": "as above"}]}, "by_thermodynamics": {"about": "Each reactant's most favourable overall reaction by itself or with the film, whatever its rate, among the calculated solids and this network's gases, by rev-vdW-DF2's free energy at 300 °C.", "Rh(EtCp)(chd)": {"reaction": "Rh(EtCp)(chd)(g) → Rh(s) + 35/4 C(s) + 17/4 CH4(g)", "electronic energy, and free energy at 200, 300 and 400 °C with each gas at 1 bar, in eV": {"rev-vdW-DF2": [-5.1, -7.24, -7.64, -8.02], "r²SCAN+rVV10": [-5.25, -7.4, -7.79, -8.17], "optB88-vdW": [-5.29, -7.44, -7.83, -8.21], "RPBE": [-4.25, -6.39, -6.79, -7.17]}, "agreement": "The functionals agree on the sign at 300 °C, where they differ by up to 1.04 eV, or 14% of its mean size."}, "H2O": "none"}, "decomposition_in_the_gas": {"method": "Single points in Gaussian bases in our DFT code, on PBE0-D3(BJ) structures, for the single steps that a search with the learned potential OrbMol-v2 found likeliest. Saddles have transition-state theory's rates, and bonds that break without one a ceiling, from rejoining at every collision. The rates are for 10 Pa of the vapour in 100 Pa of N2, and are forward ones alone, so less is lost where the products rejoin. Surfaces, chains and routes of several steps aren't counted, and can be far faster. Against 5 measured rates of silanes' and aluminium alkyls' eliminations at high pressure, the rates were off by a mean factor of 18.1 in ωB97M-V, 19.8 in PBE0-D3(BJ) and 86.0 in r²SCAN-D4. As free-energy barriers, in ωB97M-V, 8 differences between them of over 0.2 eV (0.68 on average) were 29% off, and 100% had the right sign. So ωB97M-V missed our pass mark (tenfold, with differences under 50% off and 85% right in sign). No transition metal's rate was checked, nor the slowing at low pressure. These rates aren't in the simulation.", "Rh(EtCp)(chd)": {"fastest_at_400_°C": "Rh(EtCp)(chd) → Rh(EtCp) + chd", "doubts": ["A cyclic diene can pass its hydrogens to the metal and on to another ligand, or lose them as H2, in several steps, which the total lacks.", "Some of these results are doubtful; see the notes after them."], "log10 of a ceiling on the calculated channels' forward rate per second at 200, 300 and 400 °C": {"ωB97M-V": [-13.1, -7.1, -2.9], "PBE0-D3(BJ)": [-15.3, -8.9, -4.4], "r²SCAN-D4": [-17.5, -10.7, -6.0], "ωB97M(2)": [-20.3, -13.0, -7.9], "CCSD(T)": [-18.8, -11.8, -6.9]}, "notes_on_the_results": {"doubts": ["The fastest channel, Rh(EtCp)(chd) → Rh(EtCp) + chd, needs a change of spin, so its real rate may be lower by many powers of ten.", "ωB97M-V's energy of Rh(EtCp)(chd) → Rh(EtCp) + chd is 52 kJ/mol below CCSD(T)'s 373 (both electronic), so the main value is unsure."]}}, "H2O": {"fastest_at_400_°C": "H2O → OH + H", "log10 of a ceiling on the calculated channels' forward rate per second at 200, 300 and 400 °C": {"ωB97M-V": [-45.4, -36.0, -29.4], "PBE0-D3(BJ)": [-44.1, -35.0, -28.5], "r²SCAN-D4": [-44.1, -34.9, -28.5], "ωB97M(2)": [-45.7, -36.3, -29.6], "CCSD(T)": [-45.7, -36.3, -29.6]}}}}, "simulated_growth": {"about": "Simulated every 25 °C. Growth is the metal's atoms a nm² in the last cycle, and counts from 0.15. It's unlimited, as in chemical vapour deposition, if it's over 30 or if a dose of the precursor by itself still deposits over a quarter as much after 200 to 1,900 s of it, on the shared steps, which lack any traps or routes that this cycle's add. That deposit may then still be changing, by tenfold or more. What one reactant deposits otherwise is named at about that share, and etching is a net loss of the metal. Such rates assume an endless supply of gas. Self-limited growth needn't be saturated, since the cycle may clear the residues that stop a reactant by itself. A window is where growth is self-limited, the metal's share of the deposit is within 9 at.% of the film's, the precursor doesn't go on depositing with its residues, and no foreign solid is named. One is named only if it's favoured at the end of every dose (in unlimited growth, of the precursor's), among the elements and the incomplete set of compounds, nearly all binary, that were calculated. The face also has to hold over one atom a nm² of each of its foreign elements, even if only in whole ligands, so a solid may be favoured within a window too. Of several, the one that gains most for each of its atoms is named, though another may be more stable. Where the cycles swing, and no solid passes that test in all of them, one that passes it in over half of them is named. All four functionals put every checked deposition from a halide, a carbonyl or RuO4 too far uphill, by about half of its enthalpy's mean size, so a lack of growth, or etching, may be false even where they agree.", "doubt": "The precursor's carbon has no sink in the model's main runs, so any that stays shuts the face, and limits the growth by assumption. A lack of deposition by the precursor alone, or a window's upper end, is therefore no sign that it's stable. In the other limit, if its carbon can also become graphite with no barrier, which may be too easy, the precursor alone first goes on depositing at 325 °C in rev-vdW-DF2. Only bare C atoms and chains become graphite, so any other fragments can jam the face, and delay that by over 100 K. Such swings need the model's uniform layer, and may not be real. Whether rev-vdW-DF2 has a window rests on which adsorbates are assumed to crowd each other.", "rev-vdW-DF2": {"outcomes": {"50 to 325 °C": "no growth of Rh, with solid C favoured", "350 °C": "self-limited growth, with solid C favoured", "375 to 650 °C": "self-limited growth"}, "°C": [100, 150, 200, 250, 300, 350], "Rh in a cycle": [0, 0, 0, 0, 0.0071, 1.7, 1.7], "Rh from the precursor alone, with no sink for its carbon": [0, 0, 0, 0, 0, 0, 0], "Rh from the precursor alone, if its residues can form solids, and its carbon graphite, with no barrier": [0, 0, 0, 0.007, 0, 3.3, 6.0], "where_the_layer_swings_from_cycle_to_cycle_so_that_the_last_ones'_mean_is_given": "350 °C", "C left in broken ligands by its first dose": [18, 18, 19, 19, 19, 19, 19], "at_325_°C_where_the_cycles_give_no_growth": {"left_on_each_nm2": {"O*": 7.9, "CCHCHC*": 2.2, "CCHCHC(C)CHC*": 1.4}, "most_limiting_step": "C* + O* → CO*, in the dose and purge of H2O. Its barrier on the bare face is 1.84 eV. Made ten times faster both ways, it raises the growth a few cycles later from 0.036 to 0.37, the most of 35 tried that pile up no residue. Over the last 20 of 200 more cycles the mean growth is 0.37 with that haste, and 0.036 without."}}, "r²SCAN+rVV10": {"outcomes": {"50 to 350 °C": "no growth of Rh, with solid C favoured", "375 to 650 °C": "self-limited growth"}, "°C": [100, 150, 200, 250, 300, 350], "Rh in a cycle": [0, 0, 0, 0, 0, 0.058, 2.0], "Rh from the precursor alone, with no sink for its carbon": [0, 0, 0, 0, 0, 0, 0], "Rh from the precursor alone, if its residues can form solids, and its carbon graphite, with no barrier": [0, 0, 0, 0, 0.017, 3.3, 3.7], "where_the_layer_swings_from_cycle_to_cycle_so_that_the_last_ones'_mean_is_given": "375 °C", "C left in broken ligands by its first dose": [19, 20, 20, 20, 20, 20, 20], "at_350_°C_where_the_cycles_give_no_growth": {"left_on_each_nm2": {"O*": 7.8, "CCHCHC*": 3.2, "CCHCHC(C)CHC*": 0.75}, "most_limiting_step": "H2* → H2(g), in the dose and purge of H2O. Its barrier on the bare face is 0.65 eV. Made ten times faster both ways, it raises the growth a few cycles later from 0.058 to 0.67, the most of 34 tried that pile up no residue. Over the last 20 of 200 more cycles the mean growth is 0.68 with that haste, and 0.058 without."}}, "optB88-vdW": {"outcomes": {"50 to 300 °C": "no growth of Rh, with solid C favoured", "325 °C": "self-limited growth, with solid C favoured", "350 to 650 °C": "self-limited growth"}, "°C": [100, 150, 200, 250, 300, 350], "Rh in a cycle": [0, 0, 0, 0, 0.0086, 1.7, 1.7], "Rh from the precursor alone, with no sink for its carbon": [0, 0, 0, 0, 0, 0, 0], "Rh from the precursor alone, if its residues can form solids, and its carbon graphite, with no barrier": [0, 0, 0, 0, 0, 3.4, 5.8], "where_the_layer_swings_from_cycle_to_cycle_so_that_the_last_ones'_mean_is_given": "325 °C", "C left in broken ligands by its first dose": [18, 18, 18, 18, 18, 18, 18], "at_300_°C_where_the_cycles_give_no_growth": {"left_on_each_nm2": {"O*": 8.0, "CCHCHC*": 2.1, "CCHCHC(C)CHC*": 1.4}, "most_limiting_step": "C* + O* → CO*, in the dose and purge of H2O. Its barrier on the bare face is 1.84 eV. Made ten times faster both ways, it raises the growth a few cycles later from 0.0085 to 0.033, the most of 35 tried that pile up no residue. Over the last 20 of 200 more cycles the mean growth is 0.012 with that haste, and 0.0069 without."}}, "RPBE": {"outcomes": {"50 to 650 °C": "no growth of Rh"}, "°C": [100, 150, 200, 250, 300, 350], "Rh in a cycle": [0, 0, 0, 0, 0, 0, 0], "Rh from the precursor alone, with no sink for its carbon": [0, 0, 0, 0, 0, 0, 0], "Rh from the precursor alone, if its residues can form solids, and its carbon graphite, with no barrier": [0, 0, 0, 0, 0, 0, 0], "C left in broken ligands by its first dose": [0, 0, 0, 0, 0, 0, 0], "at_400_°C_where_the_cycles_give_no_growth": {"left_on_each_nm2": {"O*": 6.8}, "most_limiting_step": "Rh(EtCp)(chd)* → Rh(cyclo[C(CHCH3)CHCHCHCH])(chd)* + H*, in the dose and purge of Rh(EtCp)(chd). Its barrier on the bare face is 0.55 eV. Made ten times faster both ways, it raises the growth a few cycles later from 1.8e-07 to 1.3e-06, the most of 38 tried that pile up no residue. Over the last 20 of 200 more cycles the mean growth is 1.3e-06 with that haste, and 1.8e-07 without."}}, "rev-vdW-DF2, if every adsorbate crowds every other": {"50 to 375 °C": "no growth of Rh, with solid C favoured", "400 °C": "self-limited growth, with solid C favoured", "425 °C": "self-limited growth", "450 to 550 °C": "no growth of Rh, with solid C favoured", "575 to 600 °C": "self-limited growth, with solid C favoured", "625 to 650 °C": "self-limited growth"}}, "one_simulated_cycle": {"about": "Only the largest amounts are given.", "doses": [{"dose": "Rh(EtCp)(chd)", "gases_given_off_less_taken_up": {"H2(g)": 6.4, "H2O(g)": 2.6, "Rh(EtCp)(chd)(g)": -1.7, "CO(g)": 0.63, "CO2(g)": 0.55, "C6H6(g)": 0.31, "chd(g)": 0.036}, "left_after_its_purge": {"O*": 3.7, "CCHCHC(C)CHC*": 2.3, "CCHCHC*": 0.56}}, {"dose": "H2O", "gases_given_off_less_taken_up": {"H2(g)": 45, "H2O(g)": -41, "CO2(g)": 18, "CO(g)": 0.45, "O2(g)": 0.056}, "left_after_its_purge": {"O*": 8.0}}]}, "simulated_window_up_to_400_°C": {"r²SCAN+rVV10": "375 to 400 °C", "optB88-vdW": "350 to 400 °C", "RPBE": "none", "rev-vdW-DF2, if every adsorbate crowds every other": "none", "what the precursor's own deposition leaves of each window if its carbon can also become graphite with no barrier": {"r²SCAN+rVV10": "none", "optB88-vdW": "none"}, "caveat": "Within rev-vdW-DF2's window, a long dose of the precursor by itself favours solid C. It might go on decomposing on that solid, which the model can't show, so a real window may end far lower.", "solids_within_a_cycle": "The model keeps such atoms on top, for another dose to remove, so a real film may be less pure, or that solid.", "self-limited growth, without the window's other conditions": {"r²SCAN+rVV10": "375 to 400 °C", "optB88-vdW": "325 to 400 °C", "RPBE": "none"}}}